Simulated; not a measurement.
{"formula": "SrGaSn3", "space_group": "C2/m", "property": "orbital make-up of the electronic states", "method": {"name": "r²SCAN, with Löwdin's projections of the states", "program": "our DFT code", "known_error": "In our tests on 61 crystals, our DFT code and VASP agreed within 0.05 eV on a centre and 1 point on a share nine times in ten, but another choice of orbitals often changes a share by 10 to 60% of itself, and typically moves a centre by 0.1 eV, or by 0.3 for an early metal's d and 0.7 for a metal's p."}, "notes": ["Our DFT code projects the states on free atoms' orbitals, made orthogonal by Löwdin's method, and our own script averages over energy, so counts and shares are approximate.", "A shell's centre is the mean energy of the middle 80% of its filled states, over all its element's atoms, and its marks are the means around their 10% and 90% points. Its count includes its share of the bonds, so a formally empty shell has one too.", "Energies are from the Fermi level, and states are counted down to −17 eV. A shell may have gaps between its marks, so its centre is a mean and needn't be a level. Weight in a distant band can pull a mark far out, and the centre too.", "Densities of states are of both spins, and are converged to about 5%, except beside narrow peaks and in dips. Those at the Fermi level are averaged over about 0.1 eV, so beside a steep edge they take in its tail.", "The rest of the states lies in shells that aren't named, such as most elements' outer s, or in no orbital, as between the atoms. Most metals' empty p shells aren't projected on, so their neighbours' counts and shares take in part of that weight.", "The empty d shell of Sr is projected on for the shares, and not for the counts.", "The d shell of Sr is wide enough to take in part of the neighbours' states, so its weight at the Fermi level can be too high.", "These states are calculated without spin–orbit coupling, which would split Sn 5p.", "The remaining notes are on the crystal's structure and ground state.", "r²SCAN puts grey tin, the reference for Sn, about 0.1 eV per atom too far below white tin, the metal (against the real difference in Mehl et al., arXiv:2010.07168). So a metal's formation energy can be about 0.1 eV too high for each Sn atom, as our fit to measured intermetallics also finds, with a wide scatter. That changes its energy above the hull only where elemental Sn is a competing phase."], "values": {"filled_shells": {"Ga 4s": {"electrons_per_atom": 1.2, "centre_eV": -6.18, "lower_mark_eV": -9.4, "upper_mark_eV": -2.3}, "Ga 4p": {"electrons_per_atom": 2.2, "centre_eV": -3.24, "lower_mark_eV": -8.2, "upper_mark_eV": -0.6}, "Sn 5s": {"electrons_per_atom": 1.6, "centre_eV": -6.95, "lower_mark_eV": -10.0, "upper_mark_eV": -2.5}, "Sn 5p": {"electrons_per_atom": 2.7, "centre_eV": -2.81, "lower_mark_eV": -7.6, "upper_mark_eV": -0.6}}, "states_at_the_fermi_level_per_eV_per_atom": 0.39, "mean_states_per_eV_per_atom_in_ranges_from_the_fermi_level": {"−1.5 to 0 eV": 0.47, "−0.3 to 0 eV": 0.38, "0 to 0.3 eV": 0.36, "0 to 1.5 eV": 0.42}, "shares_at_the_fermi_level_percent": {"Sn 5p": 58, "Ga 4p": 14, "Sr 4d": 13, "Sn 5s": 9, "Ga 4s": 3, "the rest": 4}, "states_at_the_fermi_level_per_eV_per_atom_of_its_element": {"Sr 4d": 0.24, "Ga 4s": 0.056, "Ga 4p": 0.27, "Sn 5s": 0.059, "Sn 5p": 0.37}}, "structure": {"cell": {"a": 16.853, "b": 5.326, "c": 6.653, "beta": 110.91}, "sites": [["Sr", "4i", 0.1477, 0, 0.2744], ["Ga", "4i", 0.497, 0, 0.1903], ["Sn", "4i", 0.053, 0, 0.7303], ["Sn", "4i", 0.2378, 0, 0.8496], ["Sn", "4i", 0.3696, 0, 0.3932]], "relaxed_in": "r²SCAN", "starting_structure": "a calculated one from the Alexandria database"}, "ground_state": {"method": "r²SCAN", "program": "our DFT code", "energy_above_hull_meV_per_atom": 117, "magnetic_order": "none"}, "notes_on_the_results": {"notes": ["Within 1.5 eV of the Fermi level the density of states, per eV and atom and averaged over about 0.1 eV, is highest (0.56) at −1.30 eV. Within 1.5 eV of the Fermi level it is lowest (0.33) at +0.30 eV."]}, "run_times": {"this_property": ["Our DFT code, r²SCAN single point with density of states, 2 runs (10 atoms, 294 k-points, 1,859-point k-mesh for the density of states): 82 to 95 s each on 16 vCPUs (Intel Xeon).", "Of these, the runs added for the analysis of the shells (methods run: r²SCAN) used 25 vCPU-minutes.", "Of these, the runs added for the analysis of the Fermi level (methods run: r²SCAN) used 22 vCPU-minutes.", "A calculation may also rest on runs that weren't added for it."]}}